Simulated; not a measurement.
{"formula": "Zr3TeBr7", "space_group": "P3m1", "property": "relaxed structure and formation energy", "method": {"name": "r²SCAN+rVV10", "program": "dft", "known_error": "On layered crystals in our tests, it missed measured formation enthalpies by 0.08 eV per atom and volumes by 1.9% on average. Its competing phases and elements may have used any of our builds. Put on one zero, their energies agreed within 0.13 meV per atom in nine of ten, but about one magnetic run in fifty ended in another state."}, "notes": ["A learned potential took the relaxation's first steps, and DFT finished it. No distortion of lower symmetry was looked for, except any that an order of spins or orbitals brings, so the crystal may be unstable against one.", "The values with spin–orbit coupling rest on a further run, with no atom moved and the spins started along c. All the others leave it out.", "The hull is built from a list of measured and predicted phases of these elements, in the same method. Most of those were relaxed by a learned potential and then loosely by DFT, which in a few left the potential's cell as it was.", "In our tests the cohesive energies of 22 transition metals missed by 0.4 eV per atom on average, and a compound carries its elements' errors in proportion.", "A label such as Br1 counts that element's sites, in the structure's order.", "Our list of phases has no other structure of this formula, so none was compared.", "Its gap is called direct or indirect in the zone of the magnetic cell, which is twice as large as the crystal's primitive cell and folds its bands.", "Without a U, the gap in r²SCAN+rVV10 of a compound with moments on an open d shell can be several times too narrow.", "r²SCAN+rVV10 can choose the wrong magnetic order, or give one to a crystal that really has none."], "caution": "Some of these results are doubtful; see the notes after them.", "values": {"formation_energy_eV_per_atom": -1.506, "energy_above_hull_meV_per_atom": 3, "cohesive_energy_eV_per_atom": 4.31, "band_gap_eV": 0.69, "gap_is_direct": false, "least_direct_gap_eV": 0.83, "density_g_per_cm3": 4.8, "volume_Å3_per_atom": 30.21, "magnetic_order": "antiferromagnetic", "kind_of_order_is_decided_in_this_method": false, "net_moment_μB_per_formula_unit": 0.0, "formation_energy_with_spin_orbit_eV_per_atom": -1.502, "band_gap_with_spin_orbit_eV": 0.68, "dimensions_of_bonding": 2, "is_polar": true, "nearest_neighbours_Å": {"Zr–Br": 2.68, "Zr–Te": 2.82}, "neighbours": {"Zr": "5 Br (2 at 2.68, 2 at 2.73 and 1 at 2.88 Å), 1 Te at 2.82 Å and 2 Zr at 3.38 Å [ZrBr₅Te octahedron, angles 83 to 103°]", "Te": "3 Zr at 2.82 Å", "Br1": "3 Zr at 2.88 Å", "Br2": "2 Zr at 2.73 Å (101° apart)", "Br3": "2 Zr at 2.68 Å (78° apart)"}, "lowest_mixture_of_other_formulas": [{"formula": "ZrBr3", "space_group": "Pmmn", "share_of_atoms": 0.849, "formation_energy_eV_per_atom": -1.587}, {"formula": "Zr5Te8", "space_group": "C2/m", "share_of_atoms": 0.131, "formation_energy_eV_per_atom": -1.08, "structure_is_by_analogy": true}, {"formula": "ZrTe", "space_group": "P-6m2", "share_of_atoms": 0.02, "formation_energy_eV_per_atom": -1.074, "structure_is_from": "the Materials Project"}], "energy_above_that_mixture_meV_per_atom": 3}, "structure": {"cell": {"a": 7.579, "c": 6.681}, "sites": [["Zr", "3d", 0.1488, 0.8512, 0], ["Te", "1a", 0, 0, 0.304], ["Br", "1b", "1/3", "2/3", 0.7669], ["Br", "3d", 0.4987, 0.5013, 0.2181], ["Br", "3d", 0.8313, 0.1687, 0.7501]], "relaxed_in": "r²SCAN+rVV10", "before_relaxation": {"source": "a calculated one from the Alexandria database", "space_group": "P3m1", "cell": {"a": 7.717, "c": 7.332}, "sites": [["Zr", "3d", 0.1481, 0.8519, 0], ["Te", "1a", 0, 0, 0.2798], ["Br", "1b", "1/3", "2/3", 0.7909], ["Br", "3d", 0.4976, 0.5024, 0.1941], ["Br", "3d", 0.8358, 0.1642, 0.7681]]}}, "notes_on_the_results": {"notes": ["Through its 1 Te and 5 Br, Zr shares edges with 4 Zr.", "The strongest bonds, judged by their lengths, form layers, and the shortest contact between those is Te–Br at 3.71 Å.", "The formation energy is relative to ω-Zr (lower in r²SCAN+rVV10 than its usual form), trigonal Te and solid Br₂.", "The magnetic order is undecided, since the lowest states are too close to rank with confidence.", "The gap depends on the order: in r²SCAN+rVV10 and on the same k-points, another state, with a net moment of 3.0 μB per formula unit, has a gap that is 0.06 eV narrower.", "In its magnetic order, a distortion shifts atoms by up to 0.01 Å, which is averaged out in the structure that is given."]}, "run_times": {"relaxation_and_ground_state": ["The learned potential PET-MAD, first guess at the structure, which DFT may not use (11 atoms): 18 s on 4 vCPUs (AMD EPYC).", "r²SCAN+rVV10 single point, 4 runs (11 atoms): from 15 s (80 k-points, light settings) to 35 s (72 k-points, spin-polarised, light settings) on 4 vCPUs (Intel Xeon), summing to 1.7 min.", "r²SCAN+rVV10 single point, 9 runs (spin-polarised): from 7 s (22 atoms, 36 k-points, light settings) to 38 s (22 atoms, 72 k-points, light settings) on 16 vCPUs, summing to 2.7 min.", "r²SCAN+rVV10 relaxation, 5 runs (spin-polarised): from 7 s (11 atoms, 80 k-points, 2 steps) to 53 s (22 atoms, 72 k-points, 6 steps) on 16 vCPUs, summing to 2.0 min.", "r²SCAN+rVV10 single point, 7 runs (spin-polarised, light settings): from 95 s (22 atoms, 36 k-points) to 6.6 min (22 atoms, 72 k-points) on 16 vCPUs, summing to 28 min.", "r²SCAN+rVV10 single point with band energies, 4 runs (22 atoms, spin-polarised): from 14 s (16 k-points, bands at 12 k-points) to 2.1 min (72 k-points, bands at 74 k-points) on 16 vCPUs (Intel Xeon), summing to 4.5 min.", "r²SCAN+rVV10+SOC single point with band energies (22 atoms, 16 k-points, bands at 12 k-points): 68 s on 16 vCPUs (Intel Xeon).", "Together these used 10 vCPU-hours."]}}